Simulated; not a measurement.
{"formula": "RhIrPt2", "space_group": "I-4m2", "property": "relaxed structure and formation energy", "method": {"name": "r²SCAN", "program": "dft", "known_error": "On alloys and other crystals with few anions or none in our tests, it missed measured formation enthalpies by 0.05 eV per atom and volumes by 1.5% on average. Its competing phases and elements may have used any of our builds. Put on one zero, their energies agreed within 0.13 meV per atom in nine of ten, but about one magnetic run in fifty ended in another state."}, "notes": ["A learned potential took the relaxation's first steps, and DFT finished it. No distortion of lower symmetry was looked for, except any that an order of spins or orbitals brings, so the crystal may be unstable against one.", "The values with spin–orbit coupling rest on a further run, with no atom moved. All the others leave it out.", "The hull is built from a list of measured and predicted phases of these elements, in the same method. Most of those were relaxed by a learned potential and then loosely by DFT, which in a few left the potential's cell as it was.", "In our tests the cohesive energies of 22 transition metals missed by 0.4 eV per atom on average, and a compound carries its elements' errors in proportion.", "The states at the Fermi level are averaged over about 0.1 eV.", "A label such as Pt1 counts that element's sites, in the structure's order.", "The formation energy is relative to fcc Rh, fcc Ir and fcc Pt.", "Our list of phases has no other structure of this formula, so none was compared."], "values": {"formation_energy_eV_per_atom": 0.017, "energy_above_hull_meV_per_atom": 42, "cohesive_energy_eV_per_atom": 5.96, "band_gap_eV": 0.0, "states_at_fermi_level_per_eV_per_atom": 1.24, "unenhanced_sommerfeld_coefficient_mJ_per_K2_per_mol_of_atoms": 2.93, "density_g_per_cm3": 19.49, "volume_Å3_per_atom": 14.59, "magnetic_order": "none", "formation_energy_with_spin_orbit_eV_per_atom": 0.01, "band_gap_with_spin_orbit_eV": 0.0, "states_at_fermi_level_with_spin_orbit_per_eV_per_atom": 1.25, "dimensions_of_bonding": 3, "is_polar": false, "nearest_neighbours_Å": {"Ir–Pt": 2.74, "Rh–Pt": 2.74}, "neighbours": {"Rh": "8 Pt at 2.74 Å and 4 Ir at 2.74 Å [cuboctahedron]", "Ir": "8 Pt at 2.74 Å and 4 Rh at 2.74 Å [cuboctahedron]", "Pt1": "4 Rh at 2.74 Å, 4 Ir at 2.74 Å and 4 Pt at 2.74 Å [cuboctahedron]", "Pt2": "4 Ir at 2.74 Å, 4 Rh at 2.74 Å and 4 Pt at 2.74 Å [cuboctahedron]"}, "shortest_distances_of_other_pairs_Å": {"Rh–Rh": 3.88, "Ir–Ir": 3.88}, "lowest_mixture_of_other_formulas": [{"formula": "RhPt4", "space_group": "I4/m", "share_of_atoms": 0.553, "formation_energy_eV_per_atom": -0.02, "structure_is_from": "Alexandria"}, {"formula": "Rh2IrPt", "space_group": "P4/mmm", "share_of_atoms": 0.231, "formation_energy_eV_per_atom": -0.05, "structure_is_from": "our own calculations"}, {"formula": "RhIr8", "space_group": "I4/mmm", "share_of_atoms": 0.216, "formation_energy_eV_per_atom": -0.012, "structure_is_from": "Alexandria"}], "energy_above_that_mixture_meV_per_atom": 42}, "structure": {"cell": {"a": 3.876, "c": 7.771}, "sites": [["Rh", "2a", 0, 0, 0], ["Ir", "2c", 0, 0.5, 0.25], ["Pt", "2b", 0, 0, 0.5], ["Pt", "2d", 0, 0.5, 0.75]], "relaxed_in": "r²SCAN", "before_relaxation": {"source": "a calculated one from the Alexandria database", "space_group": "I-4m2", "cell": {"a": 3.908, "c": 7.845}, "sites": [["Rh", "2a", 0, 0, 0], ["Ir", "2c", 0, 0.5, 0.25], ["Pt", "2b", 0, 0, 0.5], ["Pt", "2d", 0, 0.5, 0.75]]}}, "notes_on_the_results": {"notes": ["No lower state came from starting with parallel or opposed spins."]}, "run_times": {"relaxation_and_ground_state": ["The learned potential PET-MAD, first guess at the structure, which DFT may not use (4 atoms): 10 s on 4 vCPUs (AMD EPYC).", "r²SCAN single point, 15 runs: from 7 s (4 atoms, 600 k-points, spin-polarised, light settings) to 45 s (8 atoms, 300 k-points, spin-polarised, light settings) on 4 vCPUs (Intel Xeon), summing to 4.4 min.", "r²SCAN relaxation (4 atoms, 800 k-points, 4 steps): 14 s on 4 vCPUs (Intel Xeon).", "r²SCAN relaxation (4 atoms, 3,456 k-points, 3 steps): 14 s on 16 vCPUs (Intel Xeon).", "r²SCAN single point with band energies (4 atoms, 800 k-points, bands at 301 k-points): 24 s on 4 vCPUs (Intel Xeon).", "r²SCAN single point with density of states (4 atoms, 15×15×15 k-mesh): 21 s on 4 vCPUs (AMD EPYC).", "r²SCAN+SOC single point with density of states (4 atoms, 15×15×15 k-mesh): 15 s on 16 vCPUs (AMD EPYC).", "Together these used 30 vCPU-minutes."]}}